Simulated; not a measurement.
{"formula": "Y4Ru3Au", "space_group": "P4/mmm", "property": "Mössbauer parameters", "of": {"nucleus": "197Au"}, "method": {"name": "r²SCAN", "program": "dft", "known_error": "Those of linear gold(I) were 11 to 38% too small, and those of square-planar gold(III) up to 1.9 mm/s off, most of all where the measured one is near zero."}, "notes": ["Spin–orbit coupling is left out, which can move the gradients at and beside Au. In our tests it moved some heavy elements' by next to nothing, and Bi's in Bi₂Se₃ by over half.", "The line was fitted to shifts from −1.47 to +2.45 mm/s, so one outside that range may be further off."], "caution": "The crystal's structure or ground state is in some doubt; see the notes after the results.", "values": {"sites": {"Au": {"isomer_shift_mm_per_s": null, "quadrupole_splitting_mm_per_s": 0.37, "Vzz_1e21_V_per_m2": 3.51, "asymmetry": 0, "Vzz_axis": "along c"}}}, "structure": {"cell": {"a": 4.857, "c": 6.895}, "sites": [["Y", "4i", 0, 0.5, 0.2418], ["Ru", "1a", 0, 0, 0], ["Ru", "1b", 0, 0, 0.5], ["Ru", "1c", 0.5, 0.5, 0], ["Au", "1d", 0.5, 0.5, 0.5]], "relaxed_in": "r²SCAN", "starting_structure": "a calculated one from the Alexandria database"}, "ground_state": {"method": "r²SCAN", "program": "dft", "energy_above_hull_meV_per_atom": 19, "magnetic_order": "none"}, "notes_on_the_results": {"notes": ["The parameters are for atoms at rest. Velocities are for the γ ray of 77.3 keV. The splitting has the sign of eQVzz, for the ground level's tabulated quadrupole moment Q of +547 mb (Stone, IAEA, INDC(NDS)-0833, 2021).", "At Au the isomer shift comes out as +5.90 mm/s.", "By Löwdin's projections in the DFT code, Au's d orbitals hold 9.57 electrons, and dxy + dx²−y² − (dxz + dyz)/2 − dz² is 0.00, with z along the axis of Vzz. These counts move charge from anions to cations, so they compare only between sites with like neighbours, and to about 0.03 electron. A positive imbalance makes Vzz more positive, but uneven p orbitals, which aren't counted, often outweigh it.", "The isomer shift is against a source in Pt, from the density at the nucleus by a straight line that is fitted to the measured shifts of 12 sites. It misses those by nearly a fifth of their range, so the shift isn't given as a value.", "The remaining notes are on the crystal's structure and ground state.", "Another structure of this formula, one built by analogy with a form of Y₄AuZn₃, in space group P4/mmm too but with its atoms arranged differently, lies 14 meV per atom below the crystal."]}, "run_times": {"this_property": ["r²SCAN single point with electric field gradients (8 atoms, 2,304 k-points): 2.4 min on 4 vCPUs (Intel Xeon).", "r²SCAN single point with electric field gradients on a coarser k-mesh as a check (8 atoms, 1,210 k-points): 39 s on 4 vCPUs (Intel Xeon).", "r²SCAN single point (8 atoms, 490 k-points): 16 s on 4 vCPUs (Intel Xeon).", "Together these used 13 vCPU-minutes."]}}